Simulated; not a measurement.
{"formula": "CsLiSO4", "space_group": "Pnma", "property": "the elastic constants, and the bulk, shear and Young's moduli", "method": {"name": "small strains, starting from the crystal as relaxed in vdW-DF-cx", "program": "VASP 6.6.1", "run_in": "vdW-DF-cx", "as_run": ["VASP strained the relaxed crystal, in vdW-DF-cx."], "in_general": "The cell is strained slightly along each independent direction, its atoms are relaxed, and the elastic constants are read from the stresses, in the ground state's own method and magnetic order. The moduli are Hill's means for a dense polycrystal at 0 K. They say how a perfect crystal gives at first, and nothing of when it yields or breaks. Our DFT code, VASP or ABINIT gives the forces and stresses, and our own scripts fit the constants to them. Outside our DFT code they also relax the atoms, and they correct VASP's stress for its cutoff."}, "notes": ["VASP strained the relaxed crystal, in vdW-DF-cx."], "caution": "Some of these results are doubtful; see the notes after them.", "structure": {"cell": {"a": 8.612, "b": 5.476, "c": 9.623}, "sites": [["Cs", "4c", 0.0025, 0.25, 0.2202], ["Li", "4c", 0.3195, 0.25, 0.9184], ["S", "4c", 0.2137, 0.25, 0.5786], ["O", "4c", 0.0415, 0.25, 0.5739], ["O", "4c", 0.2675, 0.25, 0.7255], ["O", "8d", 0.2243, 0.5283, 0.0069]], "relaxed_in": "vdW-DF-cx", "starting_structure": "a measured one from the Crystallography Open Database"}, "values": {"bulk_modulus_in_GPa": null, "shear_modulus_in_GPa": null, "Young's_modulus_in_GPa": null}, "notes_on_the_results": {"notes": ["Stiffness: a strain of about 1% moves atoms by up to 0.37 Å, too far for the stresses to be taken as linear in it, so there are no reliable elastic constants. The crystal is very soft along that motion, or unstable. Atoms of the site O2 move furthest, one of them roughly along b, under the strain ε₁ = +1%, ε₄ = +1.5% (x along a and y in the plane of a and b).", "A linear fit to the stresses all the same gives, in GPa, C₁₁ = 27.1, C₁₂ = 14.3, C₁₃ = 19.4, C₂₂ = 61.7, C₂₃ = 28.5, C₃₃ = 68.1, C₄₄ = 6.3, C₅₅ = 11.0, C₆₆ = 9.6 (atoms relaxed under strains of about 1%, x along a and y in the plane of a and b). Hill's mean of those gives a bulk modulus of 27.7 GPa and a shear modulus of 10.8 GPa. These numbers may be far off, and don't count as results."]}, "run_times": {"this_calculation": ["The learned potential PET-OMat, finite-difference Hessian to precondition DFT's relaxation, 6 runs (28 atoms): 13 to 14 s each on 4 vCPUs (AMD EPYC), summing to 80 s.", "VASP, vdW-DF-cx relaxation in a fixed cell for the elastic constants, 6 runs (28 atoms, 54 k-points): from 5.8 min (3 steps) to 44 min (17 steps) on 32 vCPUs, summing to 2.3 h.", "Together these used 74 vCPU-hours."]}}